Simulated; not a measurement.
{"formula": "MgHgZn2Se4", "space_group": "I-42m", "property": "surface energy and band edges", "of": {"face": "(1 1 0)", "terminations": ["MgHgSe2, with Zn2Se2 at 2.05 Å beneath it as cut", "Zn2Se2, with MgHgSe2 at 2.05 Å beneath it as cut"]}, "method": {"name": "r²SCAN+rVV10 on a slab, with HSE06 for the band edges that are marked so", "program": "dft", "known_error": "In our tests on ten faces, ionisation energies were on average 0.4 eV off in HSE06 and 0.8 in r²SCAN, and up to 1.1 and 1.7 too low (MgO), and seven faces' affinities 0.3 and 0.4 eV off on average, and up to 0.9 and 1.2; the surface energy is untested."}, "notes": ["The cut breaks 4.1 Zn–Se (2.46 Å), 2.1 Hg–Se (2.65 Å) and 2.1 Mg–Se (2.55 Å) bonds per nm², for the two new faces together.", "The slab's two sides differ, so its energy and stress are their means, and any pair of numbers is in the order of the terminations.", "The slab is bare and stoichiometric. A learned potential (PET-OMat) chose its cut and starting positions, from which r²SCAN+rVV10 relaxed it, with its middle held. A reconstruction may have been missed.", "The remaining notes are on the crystal's structure and ground state.", "The gap in r²SCAN+rVV10 is typically 20 to 30% too narrow, by our tests.", "With spin–orbit coupling a gap in r²SCAN+rVV10 is usually too narrow, so it needn't be nearer the real one than the gap without."], "values": {"mean_surface_energy_J_per_m2": 0.49, "ionisation_energy_eV": [5.92, 6.07], "electron_affinity_eV": [4.47, 4.63], "ionisation_energy_hse06_eV": [6.23, 6.38], "electron_affinity_hse06_eV": [4.26, 4.4], "mean_tensile_surface_stress_averaged_over_directions_N_per_m": 0.4, "outer_atoms_move_out_from_slab_middle_A": [{"Mg": -0.46, "Se": 0.15, "Hg": -0.51}, {"Se": 0.23, "Zn": -0.51}]}, "structure": {"cell": {"a": 5.789, "c": 11.845}, "sites": [["Mg", "2a", 0, 0, 0], ["Hg", "2b", 0, 0, 0.5], ["Zn", "4d", 0, 0.5, 0.25], ["Se", "8i", 0.2421, 0.2421, 0.1352]], "relaxed_in": "r²SCAN+rVV10", "starting_structure": "a calculated one from the Alexandria database", "slab": {"atoms": 40, "thickness_A": 20.5, "surface_cell": {"a": 7.2, "b": 7.2, "gamma": 110.7}}}, "ground_state": {"method": "r²SCAN+rVV10", "program": "dft", "energy_above_hull_meV_per_atom": 29, "magnetic_order": "none"}, "notes_on_the_results": {"notes": ["The values leave out spin–orbit coupling, which takes the crystal's gap from 1.45 to 1.34 eV, and can move both band edges."]}, "run_times": {"this_property": ["The learned potential PET-OMat, first guess at the structure, which DFT may not use (8 atoms): 8 s on 4 vCPUs (AMD EPYC).", "The learned potential PET-OMat, screening and relaxations of candidate slabs, 3 runs (at most 128 atoms): from 45 s (1 face) to 6.7 min (13 faces) on 16 vCPUs (AMD EPYC), summing to 8.4 min.", "r²SCAN+rVV10 relaxation in a fixed cell, 6 runs (cell with vacuum): from 14 s (32 atoms, 9 k-points, 2 steps) to 53 s (40 atoms, 9 k-points, 5 steps) on 16 vCPUs (AMD EPYC), summing to 3.3 min.", "r²SCAN+rVV10 single point, 6 runs (cell with vacuum): from 19 s (40 atoms, 3 k-points) to 73 s (64 atoms, 8 k-points) on 16 vCPUs (AMD EPYC), summing to 3.6 min.", "r²SCAN+rVV10 single point, 7 runs: from 10 s (8 atoms, 54 k-points) to 47 s (24 atoms, 16 k-points, cell with vacuum) on 4 vCPUs (AMD EPYC), summing to 3.0 min.", "r²SCAN+rVV10 single point with band energies, 3 runs (cell with vacuum): from 50 s (40 atoms, 9 k-points, bands at 13 k-points) to 3.7 min (64 atoms, 8 k-points, bands at 18 k-points) on 16 vCPUs (AMD EPYC), summing to 5.5 min.", "r²SCAN+rVV10 single point with band energies, 2 runs (8 atoms, bands at 1 k-point): 8 s (32 k-points) and 9 s (75 k-points) on 4 vCPUs (AMD EPYC).", "HSE06 single point (8 atoms, 75 k-points): 18 s on 16 vCPUs (AMD EPYC).", "HSE06 single point, 3 runs (cell with vacuum): from 4.1 min (24 atoms, 9 k-points) to 54 min (40 atoms, 3 k-points) on 16 vCPUs (AMD EPYC), summing to 62 min.", "Together these used 22 vCPU-hours.", "These runs were for 3 cuts of its faces together."]}}